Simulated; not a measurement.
{"material": "amorphous Zn₆₂Ga₁₇Si₁₂In₉ oxide", "family": "amorphous oxide semiconductors", "design": {"base": "Zn", "second": "Ga", "second_percent": 17, "third": "Si", "third_percent": 12, "fourth": "In", "fourth_percent": 9}, "nominal_atomic_percent": {"Ga": 7.56, "In": 4.0, "O": 55.56, "Si": 5.33, "Zn": 27.56}, "method": "One cell of this glass, which learned potentials quenched from the melt and DFT then relaxed. One cell's values scatter about the glass's. Springs kept the hot anions from pairing. So fast a quench leaves more disorder than a real glass has, and the composition may really crystallise or unmix. VASP then calculated the cells in r²SCAN+rVV10 at one k-point, without spin. A cell counts as relaxed if no force is over 0.15 eV/Å. A learned potential proposes how the ions follow a strain or a field, and directions in which it slides are pinned. That can leave one cell's modulus a fifth too high. The moduli are Voigt's averages, an upper bound. Neighbours are counted within 1.32 times the cation's usual distance to its three nearest anions, and their means are over the cations. The mean bond length averages each kind of bond's median. The formation energy is from the elements' crystals and molecules, whose runs had their own cutoff and k-meshes, with no correction. The electrons' responses are plain r²SCAN's. The spectrum is of independent electrons on a finer mesh, with the empty bands raised by HSE06's shift. Tauc's line is fitted where α is 30,000 to 200,000 per cm, and no gap is given where it ends well below the cells' lowest transitions. The index is at 633 nm, from ε∞ in a finite field, with that spectrum's dispersion.", "check_against_measurements": {"summary": "Against measurements on dense films and bulk glasses of oxides and oxynitrides, this method's mean error, and its root-mean-square error in a change, were: density 1% low and 5% (45 cases); Young's modulus 18% low and 21% (29 cases); index 1% high and 3% (34 cases); dielectric constant κ 3% low and 37% (76 cases); Tauc gap 13% low and 23% (31 cases, and 1 with no value). Over amorphous materials of all sorts, they were 1% high and 2% for 50 bond lengths, and 1% high and 13% for 53 coordination numbers. No formation energy or thermal conductivity was compared.", "properties": {"density": {"bar": "met", "least_change_taken_as_resolved": "12%"}, "Young's modulus": {"bar": "missed, with an error in a change of 21% (23% among films), against a bar of 11% and 64% for predicting no change", "least_change_taken_as_resolved": "26%"}, "refractive index": {"bar": "missed, with an error in a change of 4.1% among films, against a bar of 3.5% and 19% for predicting no change", "least_change_taken_as_resolved": "7%"}, "dielectric constant κ": {"bar": "missed, with an error in a change of 37% (45% among films), against a bar of 15% and 90% for predicting no change", "least_change_taken_as_resolved": "57%"}, "mean bond length": {"bar": "missed, with an error in a change of 2.7% among films, against a bar of 2% and 22% for predicting no change", "least_change_taken_as_resolved": "4%"}, "mean coordination number": {"bar": "missed, with an error in a change of 13% (15% among films), against a bar of 10% and 69% for predicting no change", "least_change_taken_as_resolved": "17%"}}}, "atoms_in_the_cell": {"Ga": 8, "In": 4, "O": 58, "Si": 6, "Zn": 28}, "density_g_per_cm3": 5.291, "youngs_modulus_gpa": 102.264, "mean_coordination": 4.435, "mean_bond_length_angstrom": 1.954, "formation_energy_ev_per_atom": -1.929, "bulk_modulus_gpa": 102.861, "shear_modulus_gpa": 38.321, "failures": [], "structure_from_the_learned_potential": {"cubic_cell_side_angstrom": 10.769, "positions_angstrom": {"Ga": [[1.34, 0.334, 5.629], [4.942, 9.232, 8.292], [6.08, 10.006, 1.12], [0.702, 2.795, 6.934], [2.631, 3.383, 4.962], [7.996, 3.94, 3.62], [9.091, 9.396, 0.003], [10.163, 7.521, 8.572]], "In": [[6.317, 4.416, 8.419], [1.846, 9.415, 10.599], [0.967, 5.739, 6.812], [0.859, 2.386, 0.179]], "O": [[3.223, 9.698, 8.813], [9.864, 3.641, 0.174], [1.352, 0.618, 9.919], [10.123, 6.126, 0.86], [1.717, 6.618, 2.171], [6.235, 10.535, 7.966], [6.316, 0.401, 2.68], [8.746, 2.405, 4.333], [7.974, 4.591, 1.842], [0.455, 9.002, 8.898], [9.166, 10.157, 3.844], [2.91, 0.707, 6.627], [4.989, 5.31, 5.279], [0.894, 3.138, 8.813], [3.329, 1.418, 2.674], [10.279, 4.091, 6.374], [2.722, 4.502, 3.481], [1.04, 6.036, 4.715], [6.827, 6.467, 7.452], [7.776, 9.26, 1.256], [3.752, 10.088, 4.257], [8.777, 7.973, 9.627], [10.68, 9.22, 0.999], [10.227, 4.337, 2.838], [2.645, 9.689, 1.753], [4.721, 5.779, 1.911], [8.194, 5.304, 4.807], [2.712, 7.367, 10.615], [1.175, 2.27, 4.964], [1.335, 10.695, 3.764], [4.312, 2.68, 5.148], [8.119, 9.286, 6.423], [0.084, 1.567, 1.891], [6.283, 5.64, 10.152], [9.941, 7.08, 6.774], [8.399, 4.231, 8.13], [3.799, 2.228, 9.485], [0.379, 5.969, 8.963], [6.484, 3.431, 6.453], [1.099, 9.253, 5.922], [6.577, 7.903, 4.173], [9.042, 0.196, 9.83], [4.827, 8.381, 6.614], [6.178, 3.471, 3.71], [3.385, 7.143, 4.008], [6.42, 2.571, 9.525], [9.734, 7.632, 3.67], [5.155, 8.711, 1.967], [8.197, 1.147, 7.164], [5.064, 3.035, 0.967], [5.512, 8.255, 9.7], [2.54, 7.092, 6.937], [6.372, 0.241, 5.364], [5.448, 0.492, 10.727], [2.153, 4.145, 0.243], [0.213, 1.004, 6.995], [4.231, 5.171, 8.505], [2.253, 3.987, 6.694]], "Si": [[2.787, 10.711, 3.009], [7.288, 10.656, 6.696], [5.137, 2.047, 10.393], [9.576, 4.692, 1.369], [5.537, 3.787, 5.207], [2.209, 6.077, 3.616]], "Zn": [[7.548, 1.096, 9.085], [3.488, 4.265, 1.61], [9.939, 8.793, 5.359], [10.56, 0.185, 8.656], [8.499, 5.651, 6.718], [2.795, 3.91, 8.957], [4.431, 6.612, 9.924], [3.031, 8.476, 5.385], [3.554, 7.72, 1.662], [10.541, 10.563, 2.526], [5.305, 6.503, 3.638], [10.64, 2.512, 3.532], [7.09, 7.215, 9.316], [6.747, 7.856, 6.107], [2.81, 0.849, 8.553], [1.929, 8.767, 7.659], [10.745, 7.564, 2.05], [4.349, 6.332, 6.89], [1.306, 5.952, 0.049], [8.124, 8.569, 3.099], [5.166, 1.955, 2.676], [10.018, 4.301, 9.098], [8.524, 2.939, 6.445], [7.82, 0.748, 3.885], [4.517, 0.737, 5.663], [6.22, 4.845, 1.081], [9.956, 5.801, 4.24], [5.548, 9.519, 3.748]]}}, "structure_relaxed_by_dft": {"cubic_cell_side_angstrom": 10.737, "positions_angstrom": {"Ga": [[1.33, 0.321, 5.605], [4.937, 9.229, 8.302], [6.041, 9.908, 1.067], [0.688, 2.784, 6.899], [2.63, 3.357, 4.938], [7.967, 3.933, 3.607], [9.075, 9.367, 0.004], [10.133, 7.504, 8.531]], "In": [[6.287, 4.401, 8.4], [1.853, 9.395, 10.565], [0.981, 5.726, 6.796], [0.849, 2.382, 0.166]], "O": [[3.214, 9.686, 8.809], [9.82, 3.626, 0.174], [1.344, 0.619, 9.896], [10.082, 6.128, 0.838], [1.717, 6.597, 2.16], [6.243, 10.518, 7.964], [6.29, 0.369, 2.644], [8.721, 2.394, 4.309], [7.943, 4.592, 1.833], [0.454, 8.984, 8.876], [9.14, 10.125, 3.84], [2.899, 0.691, 6.607], [4.96, 5.288, 5.259], [0.871, 3.125, 8.778], [3.3, 1.448, 2.686], [10.24, 4.096, 6.325], [2.719, 4.477, 3.459], [1.049, 6.011, 4.708], [6.768, 6.455, 7.441], [7.757, 9.196, 1.249], [3.751, 10.069, 4.242], [8.743, 7.961, 9.579], [10.674, 9.189, 0.99], [10.204, 4.337, 2.824], [2.68, 9.674, 1.732], [4.687, 5.754, 1.892], [8.14, 5.306, 4.794], [2.701, 7.359, 10.572], [1.165, 2.254, 4.941], [1.326, 10.641, 3.739], [4.305, 2.647, 5.152], [8.125, 9.261, 6.427], [0.077, 1.562, 1.871], [6.27, 5.629, 10.125], [9.909, 7.056, 6.732], [8.362, 4.225, 8.107], [3.77, 2.237, 9.454], [0.383, 5.95, 8.923], [6.467, 3.413, 6.438], [1.104, 9.204, 5.904], [6.571, 7.875, 4.175], [9.024, 0.22, 9.831], [4.821, 8.393, 6.608], [6.148, 3.45, 3.691], [3.385, 7.123, 3.999], [6.39, 2.566, 9.503], [9.712, 7.599, 3.663], [5.157, 8.62, 1.98], [8.198, 1.159, 7.159], [5.041, 3.015, 0.97], [5.506, 8.281, 9.747], [2.55, 7.072, 6.925], [6.374, 0.24, 5.356], [5.391, 0.47, 10.684], [2.13, 4.139, 0.226], [0.194, 0.989, 6.961], [4.22, 5.164, 8.49], [2.252, 3.969, 6.676]], "Si": [[2.78, 10.69, 2.997], [7.292, 10.635, 6.688], [5.103, 2.033, 10.362], [9.541, 4.694, 1.358], [5.515, 3.767, 5.193], [2.213, 6.051, 3.605]], "Zn": [[7.538, 1.112, 9.083], [3.466, 4.224, 1.59], [9.909, 8.769, 5.341], [10.519, 0.186, 8.623], [8.457, 5.64, 6.699], [2.776, 3.914, 8.913], [4.427, 6.593, 9.929], [3.03, 8.455, 5.372], [3.537, 7.684, 1.664], [10.496, 10.528, 2.507], [5.301, 6.484, 3.614], [10.611, 2.503, 3.509], [7.059, 7.208, 9.309], [6.737, 7.853, 6.099], [2.778, 0.863, 8.521], [1.942, 8.75, 7.645], [10.726, 7.546, 2.053], [4.373, 6.334, 6.877], [1.3, 5.945, 0.039], [8.101, 8.522, 3.086], [5.159, 1.93, 2.671], [9.973, 4.293, 9.073], [8.502, 2.934, 6.409], [7.789, 0.741, 3.852], [4.517, 0.713, 5.654], [6.19, 4.825, 1.078], [9.928, 5.774, 4.253], [5.543, 9.485, 3.733]]}}, "run_times": ["melt and quench on the learned potential PET-MAD-S 1.6 (with VASP's single points, to correct its pressure), 6 runs (97 to 104 atoms): 2,942 to 4,576 s each on 16 vCPUs (AMD EPYC, Intel Xeon).", "r²SCAN+rVV10 relaxation in VASP, 6 runs (97 to 104 atoms): 1,787 to 4,850 s each on 16 vCPUs (AMD EPYC).", "r²SCAN response to a field in VASP, 4 runs (97 to 101 atoms): 1,390 to 4,243 s each on 16 vCPUs (AMD EPYC, Intel Xeon).", "r²SCAN+rVV10 force constants in VASP, 4 runs (97 to 101 atoms): 2,010 to 2,131 s each on 16 vCPUs (AMD EPYC).", "r²SCAN+rVV10 elastic constants in VASP, 6 runs (97 to 104 atoms): 2,436 to 4,739 s each on 16 vCPUs (AMD EPYC, Intel Xeon).", "HSE06 levels in VASP, 4 runs (97 to 101 atoms): 251 to 316 s each on 16 vCPUs (AMD EPYC, Intel Xeon).", "r²SCAN optical spectrum in VASP, 4 runs (97 to 101 atoms): 1,119 to 2,301 s each on 16 vCPUs (AMD EPYC, Intel Xeon)."]}